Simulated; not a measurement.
{"formula": "HgCd3Te4", "space_group": "P-43m", "property": "point defect", "of": {"defect": "interstitial Cd"}, "method": {"name": "HSE06 supercell at one k-point, with the atoms held where r²SCAN+rVV10 left them after a search in PBEsol, and corrected for its size", "program": "VASP 6.6.1, with our DFT code for the band gap and the permittivities, and pydefect 0.10.1 for the correction", "known_error": "This sort of defect wasn't checked systematically, but donors' levels deeper than 0.1 eV were 0.3 eV from measured ones on average, and anion vacancies' 0.5 eV."}, "notes": ["Charges from +2 to −2 were calculated, in a supercell of 48 atoms whose images lie 11.3 Å apart. There, at one mean-value k-point, away from Γ, VASP relaxed twelve defect structures with PBEsol, and then, with r²SCAN+rVV10, the best at each charge that the defect held. A relaxation stops, often at its first step in the second functional, once it is predicted to gain under 4 meV more in the first or 8 meV in the second, and that gain is counted. One that runs out of steps may have up to 50 meV left. The size correction (after Kumagai and Oba) uses a static permittivity of 13.2.", "Only its likeliest places were calculated, so a lower one may have been missed. Only the nearest neighbours are listed, so longer bonds may be left out.", "A shallow level's depth isn't the hybrid's own, since the model takes its mass and permittivity from the study in r²SCAN.", "The remaining notes are on the crystal's structure and ground state.", "The ground state's two gaps alone don't show whether spin–orbit coupling has inverted the bands.", "Without spin–orbit coupling, a narrow gap in r²SCAN+rVV10 of a compound of Sb, Te, Hg or Tl can be too wide as well as too narrow.", "With spin–orbit coupling a gap in r²SCAN+rVV10 is usually too narrow, unless the bands are inverted, so it needn't be nearer the real one than the gap without."], "caution": "Some of these results are doubtful; see the notes after them.", "values": {"host_band_gap_eV": 1.12, "stable_charges": [2, 1, 0], "transition_levels": [{"charges": "+2/+1", "above_valence_band_eV": 1.09, "below_conduction_band_eV": 0.03, "kind": "shallow donor"}, {"charges": "+1/0", "above_valence_band_eV": 1.12, "below_conduction_band_eV": 0.0, "kind": "shallow donor"}]}, "structure": {"cell": {"a": 6.519}, "sites": [["Hg", "1a", 0, 0, 0], ["Cd", "3c", 0, 0.5, 0.5], ["Te", "4e", 0.2506, 0.2506, 0.2506]], "relaxed_in": "r²SCAN+rVV10", "starting_structure": "an ordered model of a disordered alloy, made by putting other elements into a structure from the Materials Project or the Crystallography Open Database and relaxing it with the learned potential PET-OMat"}, "ground_state": {"method": "r²SCAN+rVV10", "program": "our DFT code", "energy_above_hull_meV_per_atom": 4, "magnetic_order": "none"}, "notes_on_the_results": {"notes": ["VASP then ran HSE06 on two of the defect's structures and on the perfect cell, with the atoms held. Those are the states that were stable in r²SCAN or might become so, and the hybrid hasn't tested any other charge. The valence-band top is the perfect cell's highest level, moved by r²SCAN's step from its k-point to the true top, and the gap of 1.1 eV is HSE06's by our DFT code. These values leave out spin–orbit coupling, which narrows the ground state's gap by 0.26 eV.", "As the Fermi level rises through the gap, the defect's charge goes from +2 to +1, then 0. (+2/+1) is shallow: no deeper state of its electron was found, and a hydrogen-like model with a calculated band mass of 0.085 free-electron masses binds it by roughly 0.027 eV. (+1/0) is shallow: no deeper state of its electron was found, and a hydrogen-like model with a calculated band mass of 0.085 free-electron masses binds it by under 0.01 eV. No negative state was found to be stable in the gap.", "Counting from the valence-band top, the study from r²SCAN+rVV10's energies, in the same gap, has (+2/+1) shallow, about 0.027 eV from the conduction-band bottom by a hydrogen-like model; (+1/0) shallow, under 0.01 eV from the conduction-band bottom by a hydrogen-like model.", "At a charge of +2, it has 4 Te at 2.88 Å and 6 Cd at 3.35 Å.", "Another form of this crystal is 1 meV per atom lower, so this one may be unstable to a distortion that this supercell can't hold."]}, "run_times": {"this_property": ["Our DFT code, r²SCAN single point, 2 runs (8 atoms): 6 s (32 k-points) and 10 s (128 k-points) on 4 vCPUs (AMD EPYC).", "Our DFT code, r²SCAN single point with band energies, 3 runs (8 atoms, 5×5×5 k-mesh): from 9 s (bands at 2 k-points) to 16 s (bands at 36 k-points) on 4 vCPUs (AMD EPYC), summing to 35 s.", "Our DFT code, HSE06 single point (8 atoms, 54 k-points): 28 s on 16 vCPUs (AMD EPYC).", "Our DFT code, r²SCAN DFPT Γ-point phonons, permittivity and Born charges with their ground state (8 atoms, 128 k-points, 128-point k-mesh for the density and further k-points of its own for the field's response): 70 s on 16 vCPUs (AMD EPYC).", "pydefect, finite-size charge corrections, 15 runs: 2 to 4 s each on 4 vCPUs, summing to 38 s.", "Its runs, timed or not, include those on the perfect crystal, and the semilocal search for the defect's structures."]}}